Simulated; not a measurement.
{"formula": "Ca2MgSbO6", "space_group": "P2_1/c", "property": "electronic permittivity and Born charges", "method": {"name": "HSE06 perturbation theory, with the ions held, on the structure from r²SCAN, in its magnetic order", "program": "dft", "known_error": "In our tests of HSE06 on 15 magnetic insulators, beside four in which it gave no value or didn't finish, the electronic permittivity was typically 6% from the measured one, and no crystal's mean error was much over 10%, except in two compounds of Eu, whose values were 20 and 51% too high."}, "notes": ["HSE06, or a U, can also open a gap in a crystal that is really a metal, and an insulator's response then doesn't apply to it.", "The structure's stability wasn't tested in HSE06.", "The remaining notes are on the crystal's structure and ground state.", "r²SCAN can give a metal moments that are too large, or that the real one lacks, and can choose the wrong order."], "caution": "Some of these results are doubtful; see the notes after them.", "structure": {"cell": {"a": 5.478, "b": 5.64, "c": 9.398, "beta": 124.52}, "sites": [["Ca", "4e", 0.2288, 0.053, 0.7459], ["Mg", "2a", 0, 0, 0], ["Sb", "2d", 0.5, 0, 0.5], ["O", "4e", 0.1646, 0.2001, 0.4531], ["O", "4e", 0.2503, 0.7161, 0.4465], ["O", "4e", 0.3516, 0.0304, 0.2546]], "relaxed_in": "r²SCAN", "starting_structure": "a calculated one from the Alexandria database"}, "values": {"electronic_permittivity": null, "refractive_index": null, "principal_refractive_indices": null, "birefringence": null, "reflectance_below_the_gap": null, "electronic_polarisability_Å3_per_formula_unit": null, "electronic_permittivity_tensor": null, "born_charges_e": null}, "ground_state": {"method": "r²SCAN", "program": "dft", "energy_above_hull_meV_per_atom": 75, "magnetic_order": "ferromagnetic", "kind_of_order_is_decided_in_this_method": false}, "notes_on_the_results": {"notes": ["The numbers that follow are only as calculated, and are too unsure to count as results. The response to a field didn't converge with the k-points of our usual mesh, and a run on a finer one gave no result. In HSE06 the least direct gap is under our limit of 0.3 eV, below which the response to a field may not be converged.", "Electronic permittivity ε∞, with the ions held: 8.91 along b, and from 8.97 to 18.44 in the plane of a and c, with a mean of 12.11. Well below the gap and above the vibrations, the mean gives a refractive index of 3.479, and the birefringence is 1.309.", "Born charges in e, as means over directions: Ca +2.73 (principal values +1.70, +2.26 and +4.24), Mg +5.88 (principal values +1.78, +7.03 and +8.83), Sb −7.06 (principal values −15.32, −11.29 and +5.43), O1 −1.81 (principal values −3.07, −1.41 and −0.93), O2 −0.31 (principal values −1.72, −1.19 and +1.97), O3 −0.03 (principal values −2.53, −0.35 and +2.80).", "The crystal has no gap in r²SCAN, and a separate run found one of 0.29 eV in HSE06. That gap is without spin–orbit coupling, which could narrow or close it.", "Where the gap without exact exchange is narrow or closed, as it is here, HSE06's electronic permittivity can be far off.", "The remaining notes are on the crystal's structure and ground state.", "The magnetic order is undecided, since the lowest states are too close to rank with confidence.", "The crystal's carriers and moments are those of holes in its anions' p bands. A functional without exact exchange spreads such holes too far, and so can a hybrid on the same symmetric structure. A real crystal would probably trap them, on single anions or in bonds between two, and not be a magnetic metal."]}, "run_times": {"this_property": ["HSE06 single point (20 atoms, 36 k-points, spin-polarised): 70 s on 16 vCPUs (Intel Xeon).", "HSE06 DFPT permittivity and Born charges with their ground state (20 atoms, 36 k-points, spin-polarised): 80 min on 32 vCPUs (Intel Xeon).", "PBEsol single point (20 atoms, 36 k-points, spin-polarised): 21 s on 4 vCPUs (Intel Xeon).", "PBEsol single point (20 atoms, 378 k-points, spin-polarised): 43 s on 16 vCPUs (Intel Xeon).", "PBEsol single point with band energies, 2 runs (20 atoms, 378 k-points, spin-polarised): 36 s (bands at 20 k-points) and 57 s (bands at 272 k-points) on 16 vCPUs (Intel Xeon).", "HSE06 DFPT permittivity and Born charges with their ground state, unfinished (20 atoms, 140 k-points, spin-polarised): 11 h on 32 vCPUs (Intel Xeon).", "Together these used 387 vCPU-hours."]}}